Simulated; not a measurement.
{"material": "amorphous La₂O₃", "defect": "O vacancy", "method": "These results are calculated by density functional theory, in the hybrid HSE06 unless a key names another functional. The film is modelled by 6 periodic cells, with no surface, which were chosen from 9 for a low energy and a wide gap. First the learned potential PET-MAD-S 1.6 quenched them from the melt at about 400 K/ps, with springs to keep hot anions from pairing. r²SCAN then aged each by keeping whichever of over 100 local disturbances lowered it, and r²SCAN+rVV10 relaxed it to zero stress. Plain r²SCAN then relaxed its atoms once more. Each site is a random O atom of a cell. The film only relaxes about the defect, and isn't melted or annealed with it. The search can move the defect by a bond or more, and to another place at each charge. Our plane-wave PAW DFT code relaxed each charge at fixed volume and spin, first in r²SCAN (500 eV) from distorted starts and from the neighbouring charges' structures, and then in HSE06 (450 eV) from the best of those, at Γ. Spin–orbit coupling and zero-point motion are left out. Charged cells have Kumagai and Oba's correction, and vertical levels that of Gake et al., both in our own code, with the film's dielectric constants from perturbation theory in r²SCAN, at Γ in one to three of its cells.", "known_error": "In our tests, mostly on vacancies, H and main-group guests in oxides and nitrides, a site's thermodynamic level in HSE06 moved by 0.05 eV in VASP at the same structures (root mean square), by 0.2 in a cell four times as large, and by 0.2 with 60% more starts, which moved a mean of six sites by 0.1. Most hardly moved, and a few by 1 eV or more. Those starts moved HSE06's vertical levels by 0.4 eV, and formation energies in both HSE06 and r²SCAN by 0.2, apart from two sites in Si₃N₄. Where we compared them, HSE06's gaps of such cells lay from about 1.5 eV under measured ones (SiO₂ and AlN) to about 1 over (Nb₂O₅), so whether a level near an edge is in a real film's gap isn't settled.", "check_against_measurements": "In HSE06, eleven vertical levels in amorphous oxides were 0.9 eV from measured absorption, photoemission and detrapping energies (root mean square), which misses our bar of 0.6, though an absorption also has the attraction that these leave out. The error in a change was 1.2 eV, against 2.1 for predicting none. HSE06's thermodynamic levels in two silicate glasses failed against redox potentials in melts: under 80% of pairs were in order, and changes were worse than predicting none. A melt compensates each charge and these cells don't, and the errors follow the defect's charge, by about 1 eV for each unit.", "definitions": "A level is the Fermi level at which two relaxed charges are equal in energy, whatever barrier lies between them. A vertical level keeps the atoms of its first charge, and has no attraction between electron and hole. Each method's edges are its own highest filled and lowest empty levels of the same cell with nothing added. They can be tail states, and they and the film's own traps can lie on the miscoordinated atoms that a fast quench leaves. U is the level at which a charge gains an electron less that at which it loses one. It is given only at sites where every carrier is on or beside the defect, so its mean needn't be the difference of the mean levels. A carrier counts as spread if under about half of it lies in a sphere of 15 atoms' volume. So small a cell can't hold a shallow, hydrogen-like state. A state with no unpaired electron is spin-restricted. Each method has its own state of each charge, which is the lowest that it found, except that one with a spread carrier has to be 0.7 eV lower to count, and one with a carrier trapped elsewhere 0.5 eV. Charges that weren't tried can be lower, as the film itself can trap further carriers. A bond is any contact within 0.45 Å of the covalent radii's sum that no third atom bridges at over 80°. Formation energies have the Fermi level at the method's own valence edge, and exchange atoms with O₂ molecules. They leave out what the glass itself gained, where undoing the defect shows a gain. That as first relaxed is of the vacancy where it was made, with no search. An atom's spin or share is that in its Voronoi cell.", "charges_tried": ["+2", "+1", "0", "−1", "−2"], "site": "12 of 12", "place_angstrom": [9.79, 9.48, 5.41], "bonds_of_the_O_that_was_there_in_r2scan": "La at 2.32, La at 2.37, La at 2.37, La at 2.91 Å", "the_host_cells_atoms_by_number_of_bonds_in_r2scan": {"La": {"5": 3, "6": 23, "7": 14, "8": 2}, "O": {"3": 3, "4": 44, "5": 16}}, "structure_before_relaxing_made_from_the_r2scan_host": {"lattice_angstrom": [[11.763, 0.133, 0.508], [0.148, 12.619, -0.641], [0.507, -0.644, 12.442]], "positions_angstrom": {"La1": [4.9, 6.65, 0.11], "La2": [3.25, 6.05, 3.95], "La3": [11.26, 0.66, 9.32], "La4": [10.27, 8.8, 2.62], "La5": [2.39, 3.33, 6.77], "La6": [8.41, 4.09, 10.87], "La7": [2.24, -0.14, 11.68], "La8": [8.56, 5.63, 2.0], "La9": [11.44, 1.19, 5.77], "La10": [11.15, 10.33, 11.17], "La11": [7.39, 9.09, 0.15], "La12": [10.57, 4.49, 8.13], "La13": [5.77, 4.69, 7.75], "La14": [5.37, 11.52, 13.13], "La15": [9.02, 0.75, 11.76], "La16": [5.88, 3.0, 1.33], "La17": [10.83, 2.67, 1.48], "La18": [8.22, 11.24, 5.18], "La19": [4.63, 0.29, 8.05], "La20": [3.09, 0.0, 4.68], "La21": [10.42, 10.08, 7.62], "La22": [5.29, 2.91, 4.64], "La23": [7.67, 7.21, 9.2], "La24": [2.41, 2.78, 2.23], "La25": [2.46, 9.59, 0.31], "La26": [1.73, 9.49, 4.25], "La27": [8.2, 12.56, 1.99], "La28": [4.46, 2.84, 10.71], "La29": [0.79, 7.15, 7.1], "La30": [11.17, 6.83, 11.3], "La31": [8.42, 7.64, 5.76], "La32": [1.03, 3.37, 10.28], "La33": [7.15, 10.84, 9.11], "La34": [8.69, 2.94, 4.54], "La35": [11.38, 5.59, 4.7], "La36": [5.13, 8.79, 6.54], "La37": [3.19, 6.36, 9.71], "La38": [1.31, 6.09, 0.81], "La39": [11.7, 11.97, 2.15], "La40": [7.97, 1.79, 7.76], "La41": [2.54, 10.24, 7.99], "La42": [5.28, 9.07, 2.79], "O43": [1.47, 4.91, 2.9], "O44": [10.33, 1.34, 3.71], "O45": [7.55, 0.8, 4.77], "O46": [3.27, 7.17, 1.8], "O47": [4.41, 1.22, 3.04], "O48": [1.11, 7.24, 4.57], "O49": [9.73, 9.42, 0.28], "O50": [0.74, 4.85, 6.16], "O51": [6.69, 0.79, 0.65], "O52": [1.86, 7.25, 11.5], "O53": [3.02, 7.94, 7.86], "O54": [6.02, 2.31, 9.01], "O55": [9.95, 2.95, 6.5], "O56": [3.56, 10.74, 2.41], "O57": [0.97, 1.09, 1.41], "O58": [6.95, 3.37, 6.25], "O59": [11.13, 8.57, 9.47], "O60": [6.77, 7.31, 1.73], "O61": [8.06, 9.31, 7.71], "O62": [3.36, 11.28, 6.01], "O63": [6.32, 3.8, 12.03], "O64": [1.75, 2.03, 4.67], "O65": [10.68, 6.77, 1.2], "O66": [4.11, 1.57, 6.24], "O67": [8.5, 3.43, 0.53], "O68": [10.13, 4.22, 3.13], "O69": [8.18, 4.81, 8.68], "O70": [12.67, 11.51, 9.62], "O71": [6.72, 9.39, 4.86], "O72": [3.74, 2.07, 0.28], "O73": [3.93, 10.87, 11.56], "O74": [0.88, 9.51, 6.49], "O75": [3.46, 4.86, 11.63], "O76": [0.66, 9.4, 2.09], "O77": [10.22, 12.44, 6.68], "O78": [3.91, 8.33, 4.59], "O79": [7.13, 3.88, 3.13], "O80": [4.99, 10.53, 8.24], "O81": [4.28, 4.15, 2.76], "O82": [9.38, 6.87, 3.82], "O83": [7.45, 9.13, 10.51], "O84": [1.0, 11.84, 3.81], "O85": [10.2, 6.61, 6.96], "O86": [9.74, 0.25, 0.97], "O87": [6.65, 10.83, 1.75], "O88": [8.63, 6.46, 11.32], "O89": [9.62, 11.54, 9.63], "O90": [4.85, 8.98, 0.29], "O91": [0.86, 3.81, 0.19], "O92": [3.5, 4.12, 8.79], "O93": [6.42, 6.92, 7.04], "O94": [0.72, 11.12, -0.45], "O95": [9.54, 11.03, 2.99], "O96": [9.22, 2.01, 9.71], "O97": [11.63, 1.48, 11.48], "O98": [3.16, 1.04, 9.76], "O99": [0.98, 5.73, 9.03], "O100": [10.74, 4.51, 10.67], "O101": [6.94, -0.33, 7.74], "O102": [5.66, 6.17, 9.94], "O103": [4.16, 4.63, 5.79], "O104": [12.28, 2.61, 8.56]}}, "gap_in_hse06_ev": 4.62, "gap_in_r2scan_ev": 3.64, "levels": [{"charges": "+2/+1", "above_valence_edge_in_hse06_ev": 3.57, "below_conduction_edge_in_hse06_ev": 1.06, "above_valence_edge_in_r2scan_ev": 2.69}, {"charges": "+1/0", "above_valence_edge_in_hse06_ev": 4.07, "below_conduction_edge_in_hse06_ev": 0.56, "above_valence_edge_in_r2scan_ev": 3.27}, {"charges": "0/−1", "above_valence_edge_in_hse06_ev": 3.79, "below_conduction_edge_in_hse06_ev": 0.84, "above_valence_edge_in_r2scan_ev": 3.02, "notes_on_hse06": ["Here a carrier lies mainly on the film's atoms beyond the defect's first neighbours at charge −1, in a trap that the film has anyway or that the defect made, or the defect has moved."]}, {"charges": "−1/−2", "above_valence_edge_in_hse06_ev": 4.78, "below_conduction_edge_in_hse06_ev": -0.15, "above_valence_edge_in_r2scan_ev": 3.95, "notes_on_hse06": ["Here it lies above the conduction edge, so charge −2 is at best metastable.", "Here a carrier lies mainly on the film's atoms beyond the defect's first neighbours at charge −1 and −2, in a trap that the film has anyway or that the defect made, or the defect has moved."]}, {"charges": "+1/−1", "above_valence_edge_in_hse06_ev": 3.93, "below_conduction_edge_in_hse06_ev": 0.7, "above_valence_edge_in_r2scan_ev": 3.15, "notes_on_hse06": ["Here a carrier lies mainly on the film's atoms beyond the defect's first neighbours at charge −1, in a trap that the film has anyway or that the defect made, or the defect has moved."]}], "vertical_levels": [{"from_charge": "+1", "to_charge": "+2", "above_valence_edge_in_hse06_ev": 2.61, "below_conduction_edge_in_hse06_ev": 2.02}, {"from_charge": "0", "to_charge": "+1", "above_valence_edge_in_hse06_ev": 3.59, "below_conduction_edge_in_hse06_ev": 1.03}], "u_by_charge_in_hse06_ev": {"+1": 0.5}, "neutral_formation_energy_as_first_relaxed_in_hse06_ev": 5.88, "neutral_formation_energy_as_first_relaxed_in_r2scan_ev": 5.88, "states_in_hse06": [{"charge": "+2", "unpaired_electrons": 0, "lowest_of_the_charges_tried_at_fermi_levels": "below 3.57 eV", "formation_energy_in_hse06_ev": -1.75, "formation_energy_in_r2scan_ev": 0.1, "correction_included_in_hse06_ev": 0.15, "unpaired_electrons_tried_in_either_method": [0], "starts": {"HSE06": 1, "r²SCAN": 9}, "largest_force_ev_per_angstrom": 0.021, "relaxed_positions_of_atoms_that_moved_over_0.15_angstrom": {"La3": [11.14, 0.75, 9.39], "La4": [10.35, 8.76, 2.36], "La7": [2.39, -0.09, 11.79], "La11": [7.34, 9.06, -0.04], "La15": [9.0, 0.69, 11.92], "La18": [8.17, 11.35, 5.35], "La21": [10.6, 10.16, 7.9], "La23": [7.64, 6.99, 9.15], "La27": [8.31, 12.34, 2.08], "La33": [7.2, 10.79, 8.96], "La40": [7.9, 1.93, 7.85], "O51": [6.77, 0.84, 0.93], "O54": [5.88, 2.39, 8.92], "O61": [8.4, 9.61, 7.24], "O69": [8.18, 4.64, 8.69], "O70": [12.46, 11.42, 9.35], "O73": [4.03, 10.91, 11.67], "O82": [9.45, 7.06, 3.83], "O83": [7.48, 9.0, 10.23], "O87": [6.71, 10.74, 1.64], "O89": [9.55, 11.5, 9.77], "O95": [9.59, 10.82, 3.34], "O96": [9.06, 1.91, 9.87], "O102": [5.64, 6.08, 9.81]}}, {"charge": "+1", "unpaired_electrons": 1, "carriers": "on or beside the defect", "lowest_of_the_charges_tried_at_fermi_levels": "above 3.57 eV and below 3.93 eV", "formation_energy_in_hse06_ev": 1.81, "formation_energy_in_r2scan_ev": 2.8, "correction_included_in_hse06_ev": 0.02, "atoms_with_most_spin": [{"atom": "La31", "spin": 0.23, "from_where_the_vacancy_was_made_angstrom": 2.3, "bonds": "O at 2.29, O at 2.33, O at 2.40, O at 2.53, O at 2.56 Å"}, {"atom": "La21", "spin": 0.16, "from_where_the_vacancy_was_made_angstrom": 2.5, "bonds": "O at 2.33, O at 2.36, O at 2.41, O at 2.50, O at 2.55, O at 3.09 Å"}, {"atom": "La18", "spin": 0.15, "from_where_the_vacancy_was_made_angstrom": 2.4, "bonds": "O at 2.36, O at 2.40, O at 2.42, O at 2.61, O at 2.65, O at 2.87 Å"}], "unpaired_electrons_tried_in_either_method": [1], "starts": {"HSE06": 1, "r²SCAN": 14}, "largest_force_ev_per_angstrom": 0.038, "relaxed_positions_of_atoms_that_moved_over_0.15_angstrom": {"La4": [10.33, 8.77, 2.42], "La21": [10.49, 10.08, 7.81], "La27": [8.27, 12.42, 2.06], "O51": [6.73, 0.84, 0.82], "O61": [8.2, 9.43, 7.51], "O83": [7.42, 9.05, 10.37], "O95": [9.6, 10.92, 3.14], "O96": [9.12, 1.95, 9.81]}}, {"charge": "0", "unpaired_electrons": 0, "carriers": "on or beside the defect", "formation_energy_in_hse06_ev": 5.88, "formation_energy_in_r2scan_ev": 6.07, "other_minima": [{"uncorrected_energy_over_this_in_hse06_ev": -0.26, "unpaired_electrons": 2, "carriers": "some trapped elsewhere in the film"}], "unpaired_electrons_tried_in_either_method": [0, 2], "starts": {"HSE06": 2, "r²SCAN": 20}, "largest_force_ev_per_angstrom": 0.026, "relaxed_positions_of_atoms_that_moved_over_0.15_angstrom": {"La4": [10.33, 8.78, 2.44], "O45": [7.62, 0.68, 4.84], "O51": [6.73, 0.86, 0.83], "O55": [9.88, 2.82, 6.58], "O61": [8.11, 9.38, 7.55]}}, {"charge": "−1", "unpaired_electrons": 1, "carriers": "some trapped elsewhere in the film", "lowest_of_the_charges_tried_at_fermi_levels": "above 3.93 eV", "formation_energy_in_hse06_ev": 9.67, "formation_energy_in_r2scan_ev": 9.09, "correction_included_in_hse06_ev": 0.13, "atoms_with_most_spin": [{"atom": "La33", "spin": 0.3, "from_where_the_vacancy_was_made_angstrom": 4.8, "bonds": "O at 2.22, O at 2.30, O at 2.38, O at 2.46, O at 2.89 Å"}, {"atom": "La31", "spin": 0.23, "from_where_the_vacancy_was_made_angstrom": 2.3, "bonds": "O at 2.30, O at 2.34, O at 2.39, O at 2.49, O at 2.56 Å"}, {"atom": "La15", "spin": 0.22, "from_where_the_vacancy_was_made_angstrom": 7.0, "bonds": "O at 2.36, O at 2.36, O at 2.40, O at 2.41, O at 2.47, O at 3.07 Å"}, {"atom": "La3", "spin": -0.17, "from_where_the_vacancy_was_made_angstrom": 5.4, "bonds": "O at 2.27, O at 2.34, O at 2.38, O at 2.52, O at 2.64, O at 2.70 Å"}], "trapped_pairs": [{"what": "a pair of electrons", "mainly_on": [{"atom": "La3", "share": 0.16, "from_where_the_vacancy_was_made_angstrom": 5.4, "bonds": "O at 2.27, O at 2.34, O at 2.38, O at 2.52, O at 2.64, O at 2.70 Å"}, {"atom": "La9", "share": 0.14, "from_where_the_vacancy_was_made_angstrom": 4.6, "bonds": "O at 2.35, O at 2.37, O at 2.42, O at 2.43, O at 2.46 Å"}]}], "other_minima": [{"uncorrected_energy_over_this_in_hse06_ev": 0.25, "unpaired_electrons": 1}], "unpaired_electrons_tried_in_either_method": [1], "starts": {"HSE06": 3, "r²SCAN": 22}, "largest_force_ev_per_angstrom": 0.042, "relaxed_positions_of_atoms_that_moved_over_0.15_angstrom": {"La4": [10.32, 8.77, 2.45], "La9": [11.4, 1.06, 5.86], "La15": [8.82, 0.67, 11.81], "La19": [4.6, 0.43, 8.16], "La21": [10.41, 10.13, 7.79], "La27": [8.29, 12.43, 2.06], "La33": [6.99, 10.79, 9.01], "La36": [5.05, 8.83, 6.4], "La41": [2.44, 10.31, 7.81], "O47": [4.26, 1.18, 3.14], "O51": [6.76, 0.96, 1.1], "O54": [5.88, 2.4, 8.88], "O61": [8.19, 9.42, 7.47], "O62": [3.42, 10.75, 5.69], "O77": [10.08, 12.34, 6.67], "O78": [4.01, 8.17, 4.47], "O80": [4.86, 10.6, 8.16], "O83": [7.4, 9.06, 10.34], "O95": [9.62, 10.91, 3.16], "O98": [3.17, 1.15, 9.89], "O104": [12.21, 2.73, 8.68]}}, {"charge": "−2", "unpaired_electrons": 0, "carriers": "some trapped elsewhere in the film", "formation_energy_in_hse06_ev": 14.44, "formation_energy_in_r2scan_ev": 13.04, "correction_included_in_hse06_ev": 0.32, "trapped_pairs": [{"what": "a pair of electrons", "mainly_on": [{"atom": "La3", "share": 0.15, "from_where_the_vacancy_was_made_angstrom": 5.4, "bonds": "O at 2.31, O at 2.33, O at 2.36, O at 2.63, O at 2.68, O at 2.84 Å"}, {"atom": "La9", "share": 0.12, "from_where_the_vacancy_was_made_angstrom": 4.6, "bonds": "O at 2.34, O at 2.39, O at 2.45, O at 2.46, O at 2.49 Å"}]}], "unpaired_electrons_tried_in_either_method": [0], "starts": {"HSE06": 1, "r²SCAN": 21}, "largest_force_ev_per_angstrom": 0.031, "relaxed_positions_of_atoms_that_moved_over_0.15_angstrom": {"La4": [10.29, 8.79, 2.45], "La5": [2.31, 3.18, 6.77], "La9": [11.45, 1.04, 5.87], "La19": [4.57, 0.44, 8.17], "La20": [3.04, -0.08, 4.82], "La41": [2.44, 10.38, 7.76], "O47": [4.31, 1.16, 3.13], "O48": [1.25, 7.16, 4.65], "O51": [6.75, 0.86, 0.79], "O55": [9.93, 2.81, 6.59], "O61": [8.06, 9.39, 7.55], "O62": [3.44, 10.65, 5.63], "O77": [10.08, 12.36, 6.67], "O78": [4.06, 8.11, 4.48], "O80": [4.88, 10.65, 8.16], "O83": [7.33, 9.1, 10.4], "O98": [3.19, 1.15, 9.94], "O104": [12.2, 2.79, 8.74]}}]}